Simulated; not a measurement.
{"formula": "Ca5Ga2Ge5", "space_group": "C2/m", "property": "plasma frequency and Fermi velocity", "method": {"name": "r²SCAN", "program": "The DFT code and BoltzTraP2 26.3.1", "known_error": "In our tests on 28 metals, its plasma frequencies missed the measured ones by 13% in the median and were mostly too high, most of all in the magnets Fe and FeSn, at 1.7 and 2.6 times the measured."}, "notes": ["BoltzTraP2 interpolated the bands from 205 irreducible k-points. The sums over the Fermi surface are at 300 K, without spin–orbit coupling. The plasma frequency is Drude's, unscreened. All electrons are taken to have one mean free path λ, which isn't calculated. Correlations that make electrons heavier are left out."], "structure": {"cell": {"a": 15.222, "b": 4.233, "c": 11.585, "beta": 130.2}, "sites": [["Ca", "2a", 0, 0, 0], ["Ca", "4i", 0.1053, 0, 0.4261], ["Ca", "4i", 0.2007, 0, 0.8301], ["Ga", "4i", 0.3621, 0, 0.7428], ["Ge", "2d", 0, 0.5, 0.5], ["Ge", "4i", 0.2513, 0, 0.3155], ["Ge", "4i", 0.4432, 0, 0.1711]], "relaxed_in": "r²SCAN", "starting_structure": "a calculated one from the Alexandria database"}, "values": {"plasma_frequency_eV": 2.67, "rms_fermi_velocity_1e5_m_per_s": 4.46, "resistivity_times_mean_free_path_1e-16_ohm_m2": 33.9, "lowest_plasma_frequency_eV": 1.27, "highest_plasma_frequency_eV": 3.82, "resistivity_times_mean_free_path_along_best_axis_1e-16_ohm_m2": 17.1, "resistivity_times_mean_free_path_along_worst_axis_1e-16_ohm_m2": 130}, "ground_state": {"method": "r²SCAN", "program": "dft", "energy_above_hull_meV_per_atom": 115, "magnetic_order": "none"}, "notes_on_the_results": {"notes": ["The plasma frequency is 3.82 eV along b, 2.26 at 6° from c and 1.27 at 6° from the normal to the bc plane, with a root mean square of 2.67. On their own k-mesh, these sums have 0.33 states per eV and atom at the Fermi level.", "The resistivity times λ is 17.1 × 10⁻¹⁶ Ω m² along b, 44.9 at 4° from c and 130 at 4° from the normal to the bc plane, with a harmonic mean of 33.9."]}, "run_times": {"this_property": ["r²SCAN single point with band energies, 3 runs (12 atoms, 180 k-points): from 11 s (bands at 88 k-points) to 32 s (bands at 320 k-points) on 16 vCPUs, summing to 71 s.", "BoltzTraP2, band interpolation and Boltzmann transport, 2 runs (12 atoms, 7 bands): 2 s (88 irreducible k-points) and 4 s (205 irreducible k-points) on 4 vCPUs (AMD EPYC).", "Together these used 19 vCPU-minutes."]}}